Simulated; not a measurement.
{"series": "Ions by the loss of X from B(OiPr)X, in the gas", "what_changes": "the ligand X", "about": "These values are gathered from the members' own records, and the series may have further members that aren't given here. A pair of members is compared in the methods that have both. The methods disagree on it if two put it in opposite orders, each by more than any stated margin, and it's otherwise too close to tell if one is within that margin. Signs are counted likewise. A percentage is null where the mean size is within the margin. Agreement between methods doesn't show that they're right.", "quantities": [{"quantity": "the threshold at 0 K of dissociative attachment, with the electron on what is lost, in eV", "methods_and_checks": ["A threshold is the least energy that an electron has to bring for the parts at rest, with no barrier or resonance calculated, and a negative one means that the step gives out energy. Single points in PySCF, in a triple-zeta basis with diffuse functions (quadruple zeta for CCSD(T)), on ωB97X-D3(BJ) structures, with a shared spin–orbit shift and, unless the value is vertical, zero-point energy. A member may never have been made. Each ion has the lowest form that any start reached. Other isomers weren't searched for, and may lie lower. Thresholds of attachment aren't checked against measurements."], "members": [{"member": "e⁻ + BH(OiPr) → B(OiPr) + H⁻ (X = H)", "ωB97M-V": 1.46, "PBE0-D3(BJ)": 1.92, "r²SCAN-D4": 1.94, "B2GP-PLYP-D3(BJ)": 1.87, "CCSD(T)": 1.57}, {"member": "e⁻ + BMe(OiPr) → B(OiPr) + CH3⁻ (X = Me)", "ωB97M-V": 2.22, "PBE0-D3(BJ)": 2.68, "r²SCAN-D4": 2.68, "B2GP-PLYP-D3(BJ)": 2.43, "CCSD(T)": 2.23}, {"member": "e⁻ + BCl(OiPr) → B(OiPr) + Cl⁻ (X = Cl)", "ωB97M-V": -0.55, "PBE0-D3(BJ)": -0.1, "r²SCAN-D4": -0.03, "B2GP-PLYP-D3(BJ)": -0.34, "CCSD(T)": -0.48}, {"member": "e⁻ + B(OiPr)2 → B(OiPr) + OiPr⁻ (X = OiPr, isopropoxo)", "ωB97M-V": 1.8, "PBE0-D3(BJ)": 2.17, "r²SCAN-D4": 2.18, "B2GP-PLYP-D3(BJ)": 1.99, "CCSD(T)": 1.83}], "agreement": {"margin": 0.05, "all methods": {"on_each_member's_sign": {"agree": 3, "disagree": 0, "too_close_to_tell": 1}, "on_each_pair's_order": {"agree": 6, "disagree": 0}}, "PBE0-D3(BJ) against ωB97M-V": {"on_each_member's_sign": {"agree": 4, "disagree": 0}, "on_each_pair's_order": {"agree": 6, "disagree": 0}, "mean_difference": 0.435, "mean_absolute_difference_as_percent_of_the_mean_size": 28.9, "mean_absolute_difference_in_changes_between_members_as_percent_of_their_mean_size": 3.2}, "r²SCAN-D4 against ωB97M-V": {"on_each_member's_sign": {"agree": 3, "disagree": 0, "too_close_to_tell": 1}, "on_each_pair's_order": {"agree": 6, "disagree": 0}, "mean_difference": 0.46, "mean_absolute_difference_as_percent_of_the_mean_size": 30.5, "mean_absolute_difference_in_changes_between_members_as_percent_of_their_mean_size": 5.1}, "B2GP-PLYP-D3(BJ) against ωB97M-V": {"on_each_member's_sign": {"agree": 4, "disagree": 0}, "on_each_pair's_order": {"agree": 6, "disagree": 0}, "mean_difference": 0.255, "mean_absolute_difference_as_percent_of_the_mean_size": 16.9, "mean_absolute_difference_in_changes_between_members_as_percent_of_their_mean_size": 7.6}, "CCSD(T) against ωB97M-V": {"on_each_member's_sign": {"agree": 4, "disagree": 0}, "on_each_pair's_order": {"agree": 6, "disagree": 0}, "mean_difference": 0.055, "mean_absolute_difference_as_percent_of_the_mean_size": 3.6, "mean_absolute_difference_in_changes_between_members_as_percent_of_their_mean_size": 3.9}}}, {"quantity": "the threshold at 0 K of dissociative ionisation, in eV", "methods_and_checks": ["A threshold is the least energy that an electron has to bring for the parts at rest, with no barrier or resonance calculated, and a negative one means that the step gives out energy. Single points in PySCF, in a triple-zeta basis with diffuse functions (quadruple zeta for CCSD(T)), on ωB97X-D3(BJ) structures, with a shared spin–orbit shift and, unless the value is vertical, zero-point energy. A member may never have been made. Each ion has the lowest form that any start reached. Other isomers weren't searched for, and may lie lower. The check that follows covers only the members that are marked as within it. On 16 measured thresholds of dissociative ionisation (of halomethanes, three hydrides and three carbonyls), ωB97M-V is off by a mean of 0.25 eV (2.1%), which passes the limit of 3% that was set beforehand, as do its trends."], "members": [{"member": "e⁻ + BH(OiPr) → B(OiPr)⁺ + H + 2 e⁻ (X = H)", "ωB97M-V": 10.87, "PBE0-D3(BJ)": 10.9, "r²SCAN-D4": 10.86, "B2GP-PLYP-D3(BJ)": 10.79, "CCSD(T)": 10.93}, {"member": "e⁻ + BMe(OiPr) → B(OiPr)⁺ + CH3 + 2 e⁻ (X = Me)", "ωB97M-V": 10.91, "PBE0-D3(BJ)": 11.0, "r²SCAN-D4": 10.78, "B2GP-PLYP-D3(BJ)": 10.79, "CCSD(T)": 10.93}, {"member": "e⁻ + BCl(OiPr) → B(OiPr)⁺ + Cl + 2 e⁻ (X = Cl)", "ωB97M-V": 11.68, "PBE0-D3(BJ)": 11.82, "r²SCAN-D4": 11.78, "B2GP-PLYP-D3(BJ)": 11.58, "CCSD(T)": 11.69}, {"member": "e⁻ + B(OiPr)2 → B(OiPr)⁺ + OiPr + 2 e⁻ (X = OiPr, isopropoxo)", "ωB97M-V": 12.16, "PBE0-D3(BJ)": 12.2, "r²SCAN-D4": 12.08, "B2GP-PLYP-D3(BJ)": 12.17, "CCSD(T)": 12.3}], "agreement": {"margin": 0.05, "all methods": {"on_each_member's_sign": {"agree": 4, "disagree": 0}, "on_each_pair's_order": {"agree": 5, "disagree": 1}}, "PBE0-D3(BJ) against ωB97M-V": {"on_each_member's_sign": {"agree": 4, "disagree": 0}, "on_each_pair's_order": {"agree": 5, "disagree": 0, "too_close_to_tell": 1}, "mean_difference": 0.075, "mean_absolute_difference_as_percent_of_the_mean_size": 0.7, "mean_absolute_difference_in_changes_between_members_as_percent_of_their_mean_size": 8.2}, "r²SCAN-D4 against ωB97M-V": {"on_each_member's_sign": {"agree": 4, "disagree": 0}, "on_each_pair's_order": {"agree": 5, "disagree": 0, "too_close_to_tell": 1}, "mean_difference": -0.03, "mean_absolute_difference_as_percent_of_the_mean_size": 0.7, "mean_absolute_difference_in_changes_between_members_as_percent_of_their_mean_size": 16.4}, "B2GP-PLYP-D3(BJ) against ωB97M-V": {"on_each_member's_sign": {"agree": 4, "disagree": 0}, "on_each_pair's_order": {"agree": 5, "disagree": 0, "too_close_to_tell": 1}, "mean_difference": -0.0725, "mean_absolute_difference_as_percent_of_the_mean_size": 0.7, "mean_absolute_difference_in_changes_between_members_as_percent_of_their_mean_size": 8.8}, "CCSD(T) against ωB97M-V": {"on_each_member's_sign": {"agree": 4, "disagree": 0}, "on_each_pair's_order": {"agree": 5, "disagree": 0, "too_close_to_tell": 1}, "mean_difference": 0.0575, "mean_absolute_difference_as_percent_of_the_mean_size": 0.5, "mean_absolute_difference_in_changes_between_members_as_percent_of_their_mean_size": 9.3}}}]}